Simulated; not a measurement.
{"formula": "ScMg2Ir", "space_group": "Cmcm", "property": "plasma frequency and Fermi velocity", "method": {"name": "r²SCAN", "program": "The DFT code and BoltzTraP2 26.3.1", "known_error": "In our tests on 28 metals, its plasma frequencies missed the measured ones by 13% in the median and were mostly too high, most of all in the magnets Fe and FeSn, at 1.7 and 2.6 times the measured."}, "notes": ["BoltzTraP2 interpolated the bands from 238 irreducible k-points. The sums over the Fermi surface are at 300 K, without spin–orbit coupling. The plasma frequency is Drude's, unscreened. All electrons are taken to have one mean free path λ, which isn't calculated. Correlations that make electrons heavier are left out."], "structure": {"cell": {"a": 4.192, "b": 8.844, "c": 8.446}, "sites": [["Sc", "4c", 0, 0.0427, 0.25], ["Mg", "8f", 0, 0.3418, 0.065], ["Ir", "4c", 0, 0.7319, 0.25]], "relaxed_in": "r²SCAN", "starting_structure": "a calculated one from the Alexandria database"}, "values": {"plasma_frequency_eV": 4.03, "rms_fermi_velocity_1e5_m_per_s": 5.05, "resistivity_times_mean_free_path_1e-16_ohm_m2": 15.9, "lowest_plasma_frequency_eV": 3.4, "highest_plasma_frequency_eV": 4.36, "resistivity_times_mean_free_path_along_best_axis_1e-16_ohm_m2": 12.8, "resistivity_times_mean_free_path_along_worst_axis_1e-16_ohm_m2": 23.1}, "ground_state": {"method": "r²SCAN", "program": "dft", "energy_above_hull_meV_per_atom": 68, "magnetic_order": "none"}, "notes_on_the_results": {"notes": ["The plasma frequency is 4.36 eV along c, 4.27 along a and 3.40 along b, with a root mean square of 4.03. On their own k-mesh, these sums have 0.48 states per eV and atom at the Fermi level.", "The resistivity times λ is 12.8 × 10⁻¹⁶ Ω m² along a, 15.0 along c and 23.1 along b, with a harmonic mean of 15.9."]}, "run_times": {"this_property": ["r²SCAN single point with band energies (8 atoms, 320 k-points, bands at 102 k-points): 21 s on 4 vCPUs (AMD EPYC).", "r²SCAN single point with band energies, 2 runs (8 atoms, 320 k-points): 6 s (bands at 238 k-points) and 12 s (bands at 320 k-points) on 16 vCPUs (AMD EPYC).", "BoltzTraP2, band interpolation and Boltzmann transport, 2 runs (8 atoms, 5 bands): 5 s (102 irreducible k-points) and 5 s (238 irreducible k-points) on 4 vCPUs (Intel Xeon).", "Together these used 6.9 vCPU-minutes."]}}